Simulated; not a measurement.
{"material": "amorphous AlTaO₄ on Ge₇Sn", "family": "amorphous insulators on silicon, germanium and other cubic channels", "design": {"channel": "Ge7Sn", "host": "Al", "guest": "Ta", "share": 0.5, "nitrogen": 0}, "what": "one periodic stack of amorphous AlTaO₄ and Ge₇Sn(001), with two interfaces", "formula": "Al23Sn12Ta23Ge76O108", "method": "A stack is periodic, with two abrupt interfaces on Ge₇Sn(001), and has no native oxide, interlayer, hydrogen or fixed charge. The insulator has just enough extra anions to take the electrons of the faces' cut bonds. The channel is an unstrained, ordered cell of eight atoms, and not a random alloy. The insulator was melted and quenched between the faces by the learned potential PET-MAD, with every mass set to 25 u, under restraints that keep the channel whole, its back bonds free of anions, the anions apart and the film unpolarised. Then r²SCAN relaxed it for up to about eight steps at one k-point, with the channel's inner planes held, and lined up the two sides by the potentials at their atoms. The insulator's edges are medians over 6 cells of the glass alone, which PET-MAD quenched and r²SCAN relaxed. They are from PBE0 with 1/ε∞ of exact exchange, in one snapshot of PET-MAD's zero-point and 300 K vibrations. The channel's edges are HSE06's at r²SCAN's lattice, with the valence edge raised as spin–orbit coupling raises r²SCAN's. The code is our DFT code, but for the channel's lattice and spin–orbit shift and the glass's ε∞, which are VASP's.", "check_against_measurements": {"summary": "This method failed its check, against internal photoemission from one group on 12 channels and photoemission from seven groups on silicon. Between channels, a change in the insulator's conduction edge over the channel's valence edge was 0.68 eV off (root mean square), where 0.5 was allowed and predicting no change gives 0.70. A change of insulator was 0.69 eV off for electrons, against 0.64, and 0.87 for holes, against 0.92. Without silica, both were about twice as far off as predicting no change. Against internal photoemission, the conduction edges of insulators other than silica lay 0.5 eV too low on silicon, on average, and 0.5 eV too high on germanium. Barriers for holes were 0.7 eV too high on average, and Al₂O₃'s and HfO₂'s on silicon 0.9 to 2.3 eV too high. Nine of the alloy channels weren't compared, SiGe among them. The channel's gap, which the barrier for electrons subtracts, is unchecked, as are the density, the permittivity and the bonds.", "properties": {}}, "caveats": ["The potential feels no long-range field, and it sets where the ions near the interface end up, and so the interface's dipole. Melting eight pairs again in r²SCAN moved their mean barriers by up to 0.7 eV, and the standard errors leave that out.", "A stack has a gap if r²SCAN gives it over 0.3 eV at its one k-point. The others are averaged in, and the mean is unsound if they are the majority.", "By our own rule, a cell is partly crystallised if its cations' strongest Bragg peak is over half a perfect crystal's. Glassy ones have 0.15 to 0.4 of it, and some lie between.", "The hybrid's gaps of these glasses can miss those of real films by about 2 eV either way. Silica's is 9.9 eV against a measured 8.9 (Afanas'ev and Stesmans, 2000)."], "caution": "Some of these results are doubtful; see the notes after them.", "against_photoemission": "This very pair wasn't compared. In the check's Al₂O₃ on Ge₇Sn, the insulator's conduction edge over the channel's valence edge is within 0.1 eV of one group's measured value, and the barrier for holes is 0.97 eV above what follows from that group's gap of the insulator. This design may miss by another amount.", "this_stack": {"electron_barrier_ev": 2.801, "hole_barrier_ev": 3.541, "r2scan_gap_at_one_k_point_ev": 0.476}, "mean_of_all_stacks": {"electron_barrier_ev": 2.465, "hole_barrier_ev": 3.878, "percent_with_a_gap": 80.0}, "partly_crystallised": false, "strongest_bragg_peak_of_the_cations": 0.226, "mean_atom_of_the_channel_faces": {"bonds_to_insulator_anions": 2.188, "bonds_to_insulator_cations": 0.125, "bonds_along_the_face": 0.0, "share_with_under_four_bonds": 0.0}, "largest_force_left_ev_angstrom": 0.05, "quench_ps": 13.8, "structure_from_learned_potential": {"lattice_angstrom": [[11.592, 0.0, 0.0], [0.0, 11.592, 0.0], [0.0, 0.0, 33.658]], "sites_fractional": [["Ge", 0.9782, 0.9626, 0.4363], ["Ge", 0.297, 0.2858, 0.4397], ["Ge", 0.0449, 0.5173, 0.4346], ["Ge", 0.2875, 0.783, 0.4312], ["Ge", 0.5001, 0.0241, 0.4463], ["Ge", 0.7221, 0.2359, 0.43], ["Ge", 0.5131, 0.4845, 0.4333], ["Ge", 0.7472, 0.7885, 0.4293], ["Ge", 0.1432, 0.373, 0.3925], ["Sn", 0.3734, 0.1261, 0.3911], ["Ge", 0.1255, 0.8682, 0.391], ["Sn", 0.3937, 0.63, 0.3893], ["Ge", 0.6252, 0.3716, 0.385], ["Sn", 0.8857, 0.1246, 0.3924], ["Ge", 0.6141, 0.904, 0.3896], ["Sn", 0.8703, 0.6189, 0.3952], ["Ge", 0.0115, 0.2581, 0.3474], ["Ge", 0.2414, 0.9953, 0.3464], ["Ge", 0.9999, 0.7472, 0.3469], ["Ge", 0.253, 0.5006, 0.3462], ["Ge", 0.5007, 0.2501, 0.3438], ["Ge", 0.7515, 0.0053, 0.3451], ["Ge", 0.5123, 0.7642, 0.3446], ["Ge", 0.7487, 0.4978, 0.3452], ["Ge", 0.125, 0.125, 0.3028], ["Ge", 0.375, 0.375, 0.3028], ["Ge", 0.125, 0.625, 0.3028], ["Ge", 0.375, 0.875, 0.3028], ["Ge", 0.625, 0.125, 0.3028], ["Ge", 0.875, 0.375, 0.3028], ["Ge", 0.625, 0.625, 0.3028], ["Ge", 0.875, 0.875, 0.3028], ["Ge", 0.0041, 0.9959, 0.2612], ["Ge", 0.2459, 0.2541, 0.2612], ["Ge", 0.0041, 0.4959, 0.2612], ["Ge", 0.2459, 0.7541, 0.2612], ["Ge", 0.5041, 0.9959, 0.2612], ["Ge", 0.7459, 0.2541, 0.2612], ["Ge", 0.5041, 0.4959, 0.2612], ["Ge", 0.7459, 0.7541, 0.2612], ["Ge", 0.125, 0.375, 0.2167], ["Sn", 0.375, 0.125, 0.2167], ["Ge", 0.125, 0.875, 0.2167], ["Sn", 0.375, 0.625, 0.2167], ["Ge", 0.625, 0.375, 0.2167], ["Sn", 0.875, 0.125, 0.2167], ["Ge", 0.625, 0.875, 0.2167], ["Sn", 0.875, 0.625, 0.2167], ["Ge", 0.0041, 0.2541, 0.1722], ["Ge", 0.2459, 0.9959, 0.1722], ["Ge", 0.0041, 0.7541, 0.1722], ["Ge", 0.2459, 0.4959, 0.1722], ["Ge", 0.5041, 0.2541, 0.1722], ["Ge", 0.7459, 0.9959, 0.1722], ["Ge", 0.5041, 0.7541, 0.1722], ["Ge", 0.7459, 0.4959, 0.1722], ["Ge", 0.125, 0.125, 0.1306], ["Ge", 0.375, 0.375, 0.1306], ["Ge", 0.125, 0.625, 0.1306], ["Ge", 0.375, 0.875, 0.1306], ["Ge", 0.625, 0.125, 0.1306], ["Ge", 0.875, 0.375, 0.1306], ["Ge", 0.625, 0.625, 0.1306], ["Ge", 0.875, 0.875, 0.1306], ["Ge", 0.9965, 0.0031, 0.0856], ["Ge", 0.2448, 0.2557, 0.0894], ["Ge", 0.0081, 0.4938, 0.0874], ["Ge", 0.2404, 0.7626, 0.0865], ["Ge", 0.5077, 0.9941, 0.0865], ["Ge", 0.7487, 0.2517, 0.0862], ["Ge", 0.4984, 0.5037, 0.0907], ["Ge", 0.7492, 0.753, 0.0911], ["Ge", 0.132, 0.3758, 0.0417], ["Sn", 0.3664, 0.1226, 0.0451], ["Ge", 0.1116, 0.8783, 0.0401], ["Sn", 0.3803, 0.6368, 0.0442], ["Ge", 0.6179, 0.3802, 0.0492], ["Sn", 0.871, 0.1292, 0.0343], ["Ge", 0.6448, 0.8769, 0.0445], ["Sn", 0.8587, 0.6085, 0.0463], ["Ge", 0.0238, 0.2526, 0.9923], ["Ge", 0.2083, 0.0364, 0.998], ["Ge", 0.9782, 0.747, 0.0021], ["Ge", 0.28, 0.4833, 0.9999], ["Ge", 0.4822, 0.2765, 0.0061], ["Ge", 0.7803, 0.9558, 0.9906], ["Ge", 0.5507, 0.7301, 0.0042], ["Ge", 0.7041, 0.4875, 0.9934], ["Ta", 0.1074, 0.6237, 0.6241], ["O", 0.1378, 0.6441, 0.4303], ["O", 0.0801, 0.057, 0.8046], ["O", 0.3421, 0.6339, 0.7682], ["O", 0.2477, 0.7533, 0.9564], ["Al", 0.15, 0.0153, 0.6841], ["O", 0.2412, 0.1541, 0.8738], ["O", 0.3825, 0.184, 0.5686], ["Al", 0.6248, 0.7859, 0.8279], ["Ta", 0.9923, 0.0269, 0.7519], ["O", 0.8596, 0.8715, 0.4506], ["Ta", 0.1146, 0.2419, 0.9017], ["O", 0.0117, 0.1646, 0.728], ["Al", 0.4053, 0.7386, 0.7986], ["Ta", 0.3494, 0.7801, 0.6623], ["O", 0.223, 0.1373, 0.7036], ["O", 0.0388, 0.0341, 0.6503], ["O", 0.0545, 0.7473, 0.5062], ["Al", 0.3405, 0.8849, 0.5067], ["O", 0.5053, 0.6837, 0.8331], ["O", 0.82, 0.6426, 0.5247], ["O", 0.7894, 0.06, 0.8555], ["O", 0.4585, 0.7835, 0.6231], ["O", 0.1887, 0.4914, 0.6158], ["O", 0.6824, 0.0667, 0.522], ["Al", 0.4519, 0.7187, 0.5751], ["Ta", 0.3443, 0.511, 0.7271], ["O", 0.8937, 0.8631, 0.8757], ["O", 0.006, 0.3168, 0.944], ["Ta", 0.4874, 0.3514, 0.7811], ["O", 0.5208, 0.0975, 0.8888], ["O", 0.3991, 0.3977, 0.4518], ["O", 0.5622, 0.2142, 0.9676], ["O", 0.6338, 0.8922, 0.8655], ["O", 0.2794, 0.7347, 0.4838], ["O", 0.065, 0.5299, 0.9057], ["O", 0.2324, 0.3319, 0.9204], ["O", 0.5185, 0.2835, 0.517], ["Al", 0.0874, 0.3997, 0.8133], ["O", 0.3564, 0.0345, 0.8302], ["Al", 0.1494, 0.6509, 0.4839], ["O", 0.2729, 0.9449, 0.6666], ["O", 0.1362, 0.3084, 0.7758], ["O", 0.1509, 0.7065, 0.8858], ["O", 0.4092, 0.3796, 0.6162], ["O", 0.7592, 0.7505, 0.8022], ["O", 0.0391, 0.6901, 0.8038], ["Ta", 0.3936, 0.0303, 0.6989], ["Ta", 0.6022, 0.2944, 0.9186], ["Ta", 0.667, 0.6405, 0.5086], ["O", 0.6805, 0.6739, 0.8733], ["O", 0.5757, 0.6559, 0.552], ["O", 0.1287, 0.9341, 0.8597], ["Al", 0.8231, 0.7228, 0.885], ["O", 0.6065, 0.0662, 0.8039], ["Ta", 0.8714, 0.6311, 0.7963], ["O", 0.4961, 0.4757, 0.7316], ["Al", 0.0237, 0.539, 0.7158], ["Al", 0.0708, 0.9, 0.5191], ["O", 0.3492, 0.8465, 0.8854], ["O", 0.7095, 0.9745, 0.9438], ["Ta", 0.7476, 0.1412, 0.7985], ["O", 0.1549, 0.5672, 0.7412], ["O", 0.3728, 0.9, 0.4528], ["O", 0.6127, 0.2452, 0.6434], ["O", 0.1071, 0.9403, 0.7282], ["Ta", 0.6666, 0.0274, 0.8925], ["O", 0.0752, 0.5161, 0.4863], ["O", 0.3983, 0.0547, 0.7523], ["O", 0.1241, 0.1437, 0.9712], ["O", 0.4322, 0.8682, 0.7021], ["O", 0.8256, 0.0592, 0.5976], ["Ta", 0.9199, 0.4974, 0.9296], ["O", 0.0465, 0.645, 0.9704], ["O", 0.94, 0.8668, 0.5509], ["Ta", 0.6651, 0.229, 0.5165], ["Al", 0.3626, 0.2781, 0.5263], ["O", 0.1628, 0.5281, 0.8258], ["O", 0.5003, 0.8045, 0.9603], ["O", 0.6138, 0.1474, 0.454], ["O", 0.0788, 0.3213, 0.8579], ["O", 0.5774, 0.0816, 0.5935], ["O", 0.3377, 0.3983, 0.7738], ["O", 0.7554, 0.1529, 0.7422], ["Ta", 0.8012, 0.3825, 0.8345], ["O", 0.5516, 0.2623, 0.7333], ["O", 0.3065, 0.4045, 0.5421], ["O", 0.0312, 0.9976, 0.4824], ["O", 0.7195, 0.1949, 0.9077], ["O", 0.4762, 0.0104, 0.5002], ["O", 0.8546, 0.4596, 0.982], ["O", 0.7601, 0.3015, 0.4774], ["O", 0.6047, 0.5236, 0.4756], ["Ta", 0.3575, 0.8516, 0.9395], ["Ta", 0.5707, 0.977, 0.5496], ["O", 0.26, 0.7671, 0.8134], ["Ta", 0.1435, 0.2867, 0.722], ["O", 0.6586, 0.6339, 0.9867], ["O", 0.4533, 0.5238, 0.8991], ["O", 0.2652, 0.5317, 0.9492], ["Al", 0.9468, 0.712, 0.541], ["O", 0.8462, 0.6382, 0.9284], ["O", 0.0044, 0.1057, 0.8871], ["O", 0.7168, 0.2602, 0.5679], ["O", 0.5652, 0.0481, 0.6943], ["O", 0.4464, 0.8501, 0.5459], ["Ta", 0.4564, 0.2296, 0.6148], ["O", 0.6444, 0.4231, 0.95], ["O", 0.2847, 0.2216, 0.4857], ["O", 0.6582, 0.766, 0.4746], ["O", 0.8821, 0.969, 0.7113], ["O", 0.4447, 0.2418, 0.8193], ["Al", 0.4009, 0.1703, 0.8635], ["O", 0.2016, 0.7522, 0.6367], ["O", 0.8905, 0.8545, 0.977], ["O", 0.2657, 0.3815, 0.7021], ["O", 0.5041, 0.8561, 0.7942], ["O", 0.9072, 0.5961, 0.7439], ["O", 0.8602, 0.4107, 0.8885], ["Ta", 0.8838, 0.0043, 0.6567], ["O", 0.9432, 0.4547, 0.8101], ["Al", 0.1576, 0.6369, 0.9339], ["O", 0.6534, 0.4036, 0.8729], ["O", 0.3015, 0.9935, 0.9576], ["O", 0.0212, 0.6038, 0.669], ["O", 0.2136, 0.923, 0.5292], ["Al", 0.2193, 0.8153, 0.86], ["O", 0.7825, 0.1412, 0.6618], ["Ta", 0.6466, 0.181, 0.6991], ["O", 0.397, 0.1485, 0.6568], ["Al", 0.716, 0.1629, 0.6097], ["Al", 0.8263, 0.9154, 0.5808], ["Al", 0.0635, 0.6139, 0.8554], ["O", 0.8732, 0.2396, 0.8203], ["O", 0.6875, 0.8754, 0.5626], ["O", 0.8763, 0.0066, 0.7949], ["Al", 0.2056, 0.05, 0.836], ["O", 0.347, 0.6195, 0.5789], ["O", 0.4421, 0.2977, 0.8996], ["O", 0.3954, 0.3868, 0.9787], ["Ta", 0.5691, 0.5488, 0.8619], ["Al", 0.1846, 0.6407, 0.7867], ["O", 0.0297, 0.3879, 0.7057], ["O", 0.52, 0.4734, 0.8157], ["Al", 0.4682, 0.0051, 0.7957], ["O", 0.9114, 0.6339, 0.8562], ["O", 0.6758, 0.2937, 0.8045], ["O", 0.007, 0.6473, 0.5821], ["O", 0.8506, 0.8672, 0.6308], ["Ta", 0.9548, 0.9953, 0.8511], ["Al", 0.3168, 0.4749, 0.5862], ["O", 0.3519, 0.6342, 0.686], ["O", 0.7451, 0.5225, 0.8115], ["Al", 0.3583, 0.417, 0.9229]]}, "structure_after_r2scan": {"lattice_angstrom": [[11.592, 0.0, 0.0], [0.0, 11.592, 0.0], [0.0, 0.0, 33.658]], "sites_fractional": [["Ge", 0.9775, 0.9566, 0.4352], ["Ge", 0.2883, 0.2844, 0.4362], ["Ge", 0.042, 0.5161, 0.4319], ["Ge", 0.2771, 0.7712, 0.4283], ["Ge", 0.4915, 0.0116, 0.443], ["Ge", 0.7164, 0.2258, 0.4293], ["Ge", 0.5065, 0.4756, 0.4306], ["Ge", 0.7451, 0.783, 0.4278], ["Ge", 0.1386, 0.3745, 0.3906], ["Sn", 0.3705, 0.1263, 0.3909], ["Ge", 0.1228, 0.8667, 0.3897], ["Sn", 0.3959, 0.6281, 0.3882], ["Ge", 0.6227, 0.3631, 0.3847], ["Sn", 0.8844, 0.1215, 0.3929], ["Ge", 0.6138, 0.8976, 0.3893], ["Sn", 0.8662, 0.6154, 0.3951], ["Ge", 0.0087, 0.2564, 0.3465], ["Ge", 0.2406, 0.9946, 0.3457], ["Ge", 0.9979, 0.7456, 0.3464], ["Ge", 0.2531, 0.5001, 0.3455], ["Ge", 0.4985, 0.2459, 0.3426], ["Ge", 0.7493, 0.003, 0.3448], ["Ge", 0.5125, 0.763, 0.3432], ["Ge", 0.7455, 0.4935, 0.3449], ["Ge", 0.125, 0.125, 0.3028], ["Ge", 0.375, 0.375, 0.3028], ["Ge", 0.125, 0.625, 0.3028], ["Ge", 0.375, 0.875, 0.3028], ["Ge", 0.625, 0.125, 0.3028], ["Ge", 0.875, 0.375, 0.3028], ["Ge", 0.625, 0.625, 0.3028], ["Ge", 0.875, 0.875, 0.3028], ["Ge", 0.0041, 0.9959, 0.2612], ["Ge", 0.2459, 0.2541, 0.2612], ["Ge", 0.0041, 0.4959, 0.2612], ["Ge", 0.2459, 0.7541, 0.2612], ["Ge", 0.5041, 0.9959, 0.2612], ["Ge", 0.7459, 0.2541, 0.2612], ["Ge", 0.5041, 0.4959, 0.2612], ["Ge", 0.7459, 0.7541, 0.2612], ["Ge", 0.125, 0.375, 0.2167], ["Sn", 0.375, 0.125, 0.2167], ["Ge", 0.125, 0.875, 0.2167], ["Sn", 0.375, 0.625, 0.2167], ["Ge", 0.625, 0.375, 0.2167], ["Sn", 0.875, 0.125, 0.2167], ["Ge", 0.625, 0.875, 0.2167], ["Sn", 0.875, 0.625, 0.2167], ["Ge", 0.0041, 0.2541, 0.1722], ["Ge", 0.2459, 0.9959, 0.1722], ["Ge", 0.0041, 0.7541, 0.1722], ["Ge", 0.2459, 0.4959, 0.1722], ["Ge", 0.5041, 0.2541, 0.1722], ["Ge", 0.7459, 0.9959, 0.1722], ["Ge", 0.5041, 0.7541, 0.1722], ["Ge", 0.7459, 0.4959, 0.1722], ["Ge", 0.125, 0.125, 0.1306], ["Ge", 0.375, 0.375, 0.1306], ["Ge", 0.125, 0.625, 0.1306], ["Ge", 0.375, 0.875, 0.1306], ["Ge", 0.625, 0.125, 0.1306], ["Ge", 0.875, 0.375, 0.1306], ["Ge", 0.625, 0.625, 0.1306], ["Ge", 0.875, 0.875, 0.1306], ["Ge", 0.9955, 0.002, 0.0859], ["Ge", 0.2443, 0.2539, 0.0894], ["Ge", 0.0038, 0.4962, 0.0869], ["Ge", 0.2405, 0.761, 0.0869], ["Ge", 0.5067, 0.9925, 0.087], ["Ge", 0.7459, 0.2512, 0.0867], ["Ge", 0.4984, 0.5025, 0.0904], ["Ge", 0.7513, 0.7504, 0.091], ["Ge", 0.1256, 0.3699, 0.0417], ["Sn", 0.363, 0.1169, 0.0448], ["Ge", 0.1075, 0.8725, 0.0414], ["Sn", 0.3745, 0.6315, 0.043], ["Ge", 0.6162, 0.3782, 0.0487], ["Sn", 0.8629, 0.1226, 0.0341], ["Ge", 0.6378, 0.8676, 0.0449], ["Sn", 0.8523, 0.6056, 0.0446], ["Ge", 0.02, 0.2397, 0.9934], ["Ge", 0.2059, 0.0241, 0.9999], ["Ge", 0.9729, 0.7461, 0.0029], ["Ge", 0.2757, 0.4717, 0.001], ["Ge", 0.4816, 0.2687, 0.008], ["Ge", 0.7702, 0.9467, 0.9914], ["Ge", 0.5439, 0.7228, 0.0032], ["Ge", 0.7093, 0.4864, 0.9952], ["Ta", 0.0964, 0.6006, 0.6226], ["O", 0.1338, 0.6447, 0.4296], ["O", 0.062, 0.035, 0.8047], ["O", 0.3302, 0.6106, 0.7684], ["O", 0.2498, 0.7332, 0.9552], ["Al", 0.135, 0.9912, 0.6849], ["O", 0.229, 0.128, 0.8745], ["O", 0.3729, 0.1567, 0.5648], ["Al", 0.6146, 0.7621, 0.8282], ["Ta", 0.9738, 0.0043, 0.7516], ["O", 0.8583, 0.865, 0.4483], ["Ta", 0.104, 0.2197, 0.9018], ["O", 0.9987, 0.1414, 0.7275], ["Al", 0.3928, 0.7161, 0.7988], ["Ta", 0.3392, 0.7553, 0.6607], ["O", 0.2117, 0.1124, 0.7031], ["O", 0.0247, 0.0112, 0.6507], ["O", 0.0519, 0.7353, 0.506], ["Al", 0.3346, 0.871, 0.5036], ["O", 0.4934, 0.6615, 0.8328], ["O", 0.8166, 0.6301, 0.5207], ["O", 0.776, 0.0384, 0.8562], ["O", 0.4447, 0.7566, 0.6204], ["O", 0.1794, 0.4705, 0.6129], ["O", 0.6735, 0.0515, 0.5207], ["Al", 0.4426, 0.6973, 0.5715], ["Ta", 0.332, 0.4883, 0.7274], ["O", 0.8819, 0.8378, 0.8748], ["O", 0.9982, 0.2924, 0.9436], ["Ta", 0.4733, 0.3277, 0.7825], ["O", 0.4948, 0.0564, 0.8902], ["O", 0.3845, 0.4011, 0.4492], ["O", 0.5593, 0.2036, 0.9692], ["O", 0.6258, 0.8682, 0.8656], ["O", 0.2778, 0.7236, 0.4818], ["O", 0.0523, 0.5109, 0.9077], ["O", 0.2231, 0.3098, 0.9196], ["O", 0.5069, 0.2664, 0.5146], ["Al", 0.0766, 0.376, 0.8131], ["O", 0.3389, 0.0128, 0.828], ["Al", 0.1479, 0.6413, 0.4832], ["O", 0.256, 0.9161, 0.668], ["O", 0.1252, 0.284, 0.7757], ["O", 0.1409, 0.684, 0.8857], ["O", 0.3963, 0.3527, 0.6127], ["O", 0.748, 0.7258, 0.8016], ["O", 0.0274, 0.6656, 0.8041], ["Ta", 0.38, 0.0071, 0.6973], ["Ta", 0.5944, 0.2867, 0.9207], ["Ta", 0.6626, 0.6312, 0.5055], ["O", 0.6697, 0.6512, 0.8723], ["O", 0.5699, 0.6412, 0.5487], ["O", 0.1149, 0.9101, 0.8588], ["Al", 0.8125, 0.6981, 0.8853], ["O", 0.5896, 0.0435, 0.8056], ["Ta", 0.8609, 0.6071, 0.7957], ["O", 0.4831, 0.4525, 0.7323], ["Al", 0.013, 0.5153, 0.7155], ["Al", 0.0659, 0.8881, 0.5186], ["O", 0.3377, 0.8293, 0.8843], ["O", 0.6978, 0.9624, 0.9444], ["Ta", 0.7316, 0.1173, 0.799], ["O", 0.1426, 0.5428, 0.7419], ["O", 0.3612, 0.8917, 0.4493], ["O", 0.5954, 0.2219, 0.6427], ["O", 0.0907, 0.918, 0.7291], ["Ta", 0.6485, 0.0056, 0.8929], ["O", 0.0752, 0.5064, 0.4833], ["O", 0.3878, 0.0291, 0.7509], ["O", 0.1185, 0.1286, 0.9736], ["O", 0.4254, 0.8468, 0.6987], ["O", 0.8122, 0.0403, 0.5973], ["Ta", 0.9056, 0.4707, 0.9284], ["O", 0.0404, 0.6504, 0.9698], ["O", 0.9333, 0.8524, 0.5501], ["Ta", 0.6544, 0.2137, 0.515], ["Al", 0.3513, 0.2546, 0.5234], ["O", 0.1509, 0.5044, 0.8264], ["O", 0.4948, 0.8014, 0.9601], ["O", 0.6084, 0.1349, 0.4525], ["O", 0.0685, 0.2974, 0.8576], ["O", 0.566, 0.0598, 0.5921], ["O", 0.3243, 0.3763, 0.7746], ["O", 0.7392, 0.1276, 0.7427], ["Ta", 0.7894, 0.3596, 0.8334], ["O", 0.537, 0.2398, 0.734], ["O", 0.2882, 0.3762, 0.5399], ["O", 0.0254, 0.9871, 0.4824], ["O", 0.6933, 0.1761, 0.9037], ["O", 0.4712, 0.9918, 0.4973], ["O", 0.8566, 0.4316, 0.9809], ["O", 0.7518, 0.289, 0.4773], ["O", 0.6014, 0.5159, 0.4718], ["Ta", 0.3508, 0.8397, 0.9383], ["Ta", 0.5626, 0.9582, 0.5471], ["O", 0.2474, 0.7429, 0.8135], ["Ta", 0.1305, 0.2628, 0.7219], ["O", 0.633, 0.6181, 0.9814], ["O", 0.4413, 0.5008, 0.9004], ["O", 0.2506, 0.5103, 0.9501], ["Al", 0.9413, 0.6979, 0.5393], ["O", 0.832, 0.6123, 0.9285], ["O", 0.9936, 0.0834, 0.8871], ["O", 0.701, 0.2408, 0.5675], ["O", 0.552, 0.0298, 0.693], ["O", 0.4384, 0.8315, 0.5433], ["Ta", 0.443, 0.2024, 0.6118], ["O", 0.6501, 0.4113, 0.9514], ["O", 0.2815, 0.2061, 0.4801], ["O", 0.6536, 0.7598, 0.4725], ["O", 0.8659, 0.946, 0.7106], ["O", 0.4296, 0.2204, 0.8212], ["Al", 0.3875, 0.1426, 0.8646], ["O", 0.1933, 0.727, 0.6337], ["O", 0.8827, 0.8506, 0.9771], ["O", 0.2531, 0.3578, 0.7025], ["O", 0.4913, 0.8331, 0.7939], ["O", 0.8964, 0.5727, 0.7433], ["O", 0.8509, 0.3803, 0.8869], ["Ta", 0.8691, 0.9841, 0.6561], ["O", 0.9329, 0.4301, 0.809], ["Al", 0.1484, 0.6217, 0.9348], ["O", 0.6444, 0.3891, 0.8726], ["O", 0.2881, 0.9773, 0.9578], ["O", 0.0142, 0.5782, 0.6683], ["O", 0.2096, 0.9104, 0.5274], ["Al", 0.2081, 0.7938, 0.8601], ["O", 0.7692, 0.1226, 0.6616], ["Ta", 0.6326, 0.1619, 0.6989], ["O", 0.3791, 0.1181, 0.6525], ["Al", 0.7026, 0.1441, 0.6094], ["Al", 0.8169, 0.8978, 0.5796], ["Al", 0.0521, 0.59, 0.8565], ["O", 0.8596, 0.2166, 0.8183], ["O", 0.6803, 0.8569, 0.5598], ["O", 0.8593, 0.9832, 0.7951], ["Al", 0.1894, 0.0275, 0.8356], ["O", 0.3421, 0.5927, 0.5733], ["O", 0.4363, 0.2756, 0.9017], ["O", 0.3876, 0.3722, 0.9795], ["Ta", 0.5549, 0.5281, 0.8627], ["Al", 0.1724, 0.6166, 0.7873], ["O", 0.0165, 0.364, 0.7059], ["O", 0.5061, 0.4513, 0.8164], ["Al", 0.4534, 0.981, 0.7952], ["O", 0.8992, 0.6067, 0.8563], ["O", 0.6603, 0.2703, 0.8053], ["O", 0.9973, 0.6294, 0.5806], ["O", 0.8386, 0.8478, 0.6293], ["Ta", 0.9397, 0.9736, 0.8511], ["Al", 0.3057, 0.4506, 0.5827], ["O", 0.3397, 0.6113, 0.6858], ["O", 0.7344, 0.4978, 0.809], ["Al", 0.347, 0.395, 0.9246]]}, "definitions": "The barrier for holes is the channel's valence edge less the insulator's, and that for electrons is the insulator's conduction edge less the channel's. By our own rule, the glass's valence edge passes over one filled level for every 20 anions, which in oxides usually puts it 0.2 to 0.7 eV under the highest, and with nitrogen can put it further. Its conduction edge passes over up to as many empty levels that are spread over fewer than ten atoms.", "notes_on_the_results": {"caveats": ["The channel has next to no gap in this calculation, and any that the real one has would lower the barrier for electrons."]}, "run_times": ["r²SCAN and HSE06 on the channel's crystal in our DFT code (8 atoms): 55 s on 16 vCPUs (Intel Xeon).", "melt, quench and vibrations of the glass with PET-MAD, 6 runs (108 atoms): 1,697 to 1,790 s each on 4 vCPUs (AMD EPYC).", "r²SCAN relaxation of the glass in our DFT code, 6 runs (108 atoms): 125 to 575 s each on 16 vCPUs (AMD EPYC).", "levels of the glass in our DFT code, once with HSE06 and twice with dielectric-dependent PBE0, 6 runs (108 atoms): 189 to 618 s each on 16 vCPUs (AMD EPYC, Intel Xeon).", "melt and quench of the insulator on the channel with PET-MAD, 10 runs (242 atoms): 576 to 2,138 s each on 16 vCPUs (AMD EPYC, Intel Xeon).", "r²SCAN relaxation of the stack in our DFT code, 10 runs (242 atoms): 226 to 485 s each on 16 vCPUs (AMD EPYC, Intel Xeon)."]}